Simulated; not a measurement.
{"formula": "Sc2Mg5Al", "space_group": "Amm2", "property": "orbital make-up of the electronic states", "method": {"name": "r²SCAN, with Löwdin's projections of the states", "program": "our DFT code", "known_error": "In our tests on 61 crystals, our DFT code and VASP agreed within 0.05 eV on a centre and 1 point on a share nine times in ten, but another choice of orbitals often changes a share by 10 to 60% of itself, and typically moves a centre by 0.1 eV, or by 0.3 for an early metal's d and 0.7 for a metal's p."}, "notes": ["Our DFT code projects the states on free atoms' orbitals, made orthogonal by Löwdin's method, and our own script averages over energy, so counts and shares are approximate.", "A shell's centre is the mean energy of the middle 80% of its filled states, over all its element's atoms, and its marks are the means around their 10% and 90% points. Its count includes its share of the bonds, so a formally empty shell has one too.", "Energies are from the Fermi level, and states are counted down to −17 eV. A shell may have gaps between its marks, so its centre is a mean and needn't be a level. Weight in a distant band can pull a mark far out, and the centre too.", "Densities of states are of both spins, and are converged to about 5%, except beside narrow peaks and in dips. Those at the Fermi level are averaged over about 0.1 eV, so beside a steep edge they take in its tail.", "The rest of the states lies in shells that aren't named, such as most elements' outer s, or in no orbital, as between the atoms. Most metals' empty p shells aren't projected on, so their neighbours' counts and shares take in part of that weight.", "The d shell of Sc is wide enough to take in part of the neighbours' states, so its weight in the filled states and at the Fermi level can be too high."], "structure": {"cell": {"a": 4.98, "b": 6.197, "c": 11.179}, "sites": [["Sc", "2a", 0, 0, 0], ["Sc", "2b", 0.5, 0, 0.3512], ["Mg", "2a", 0, 0, 0.5107], ["Mg", "4d", 0, 0.2497, 0.7572], ["Mg", "4e", 0.5, 0.2499, 0.5986], ["Al", "2b", 0.5, 0, 0.8505]], "relaxed_in": "r²SCAN", "starting_structure": "a calculated one from the Open Quantum Materials Database"}, "values": {"filled_shells": {"Sc 3d": {"electrons_per_atom": 2.2, "centre_eV": -1.08, "lower_mark_eV": -3.1, "upper_mark_eV": -0.2}, "Al 3p": {"electrons_per_atom": 3.3, "centre_eV": -2.21, "lower_mark_eV": -4.5, "upper_mark_eV": -0.6}}, "states_at_the_fermi_level_per_eV_per_atom": 0.58, "mean_states_per_eV_per_atom_in_ranges_from_the_fermi_level": {"−1.5 to 0 eV": 0.6, "−0.3 to 0 eV": 0.6, "0 to 0.3 eV": 0.56, "0 to 1.5 eV": 0.66}, "shares_at_the_fermi_level_percent": {"Sc 3d": 61, "Al 3p": 6, "the rest": 33}, "states_at_the_fermi_level_per_eV_per_atom_of_its_element": {"Sc 3d": 1.41, "Al 3p": 0.29}}, "ground_state": {"method": "r²SCAN", "program": "our DFT code", "energy_above_hull_meV_per_atom": 49, "magnetic_order": "none"}, "notes_on_the_results": {"notes": ["Within 1.5 eV of the Fermi level the density of states, per eV and atom and averaged over about 0.1 eV, is highest (0.98) at +1.35 eV. Within 1.5 eV of the Fermi level it is lowest (0.49) at −1.20 eV."]}, "run_times": {"this_property": ["Our DFT code, r²SCAN single point with density of states (8 atoms, 7×7×7 k-mesh, 1,872-point k-mesh for the density of states): 24 s on 16 vCPUs (AMD EPYC)."]}}